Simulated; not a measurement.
{"formula": "MgZnSn2As4", "space_group": "I-4", "property": "point defect", "of": {"defect": "Mg on Sn's site", "site": ["Sn", "2d", 0, 0.5, 0.75]}, "method": {"name": "HSE06 supercell at one k-point, with the atoms held where r²SCAN+rVV10 left them after a search in PBEsol, and corrected for its size", "program": "VASP 6.6.1, with our DFT code for the band gap and the permittivities, our DFT code for the step to the valence-band top, and pydefect 0.10.1 for the correction", "known_error": "This sort of defect wasn't checked systematically, but donors' levels deeper than 0.1 eV were 0.3 eV from measured ones on average, and anion vacancies' 0.5 eV. Any check of this hybrid's levels against measurement, here or in the notes, used r²SCAN's step from the supercell's highest filled level to the valence-band top. None was repeated with the hybrid's own step, which is used here. That step is calculated in our DFT code, and is taken to be the same in VASP."}, "notes": ["This Mg has no valence electron left to give once the defect's charge is −2, so at 0 the further holes are on the host's atoms, some of which may have formed a new bond. Only the nearest neighbours are listed, so longer bonds may be left out."], "caution": "Some of these results are doubtful; see the notes after them.", "values": {"host_band_gap_eV": 0.97, "stable_charges": [0, -1, -2], "further_charges_may_be_stable": true, "transition_levels": [{"charges": "0/-1", "above_valence_band_eV": null, "below_conduction_band_eV": null}, {"charges": "-1/-2", "above_valence_band_eV": null, "below_conduction_band_eV": null}]}, "structure": {"cell": {"a": 5.942, "c": 11.848}, "sites": [["Mg", "2a", 0, 0, 0], ["Zn", "2c", 0, 0.5, 0.25], ["Sn", "2b", 0, 0, 0.5], ["Sn", "2d", 0, 0.5, 0.75], ["As", "8g", 0.2376, 0.2593, 0.1288]], "relaxed_in": "r²SCAN+rVV10", "starting_structure": "a calculated one from the Open Quantum Materials Database"}, "ground_state": {"method": "r²SCAN+rVV10", "program": "our DFT code", "energy_above_hull_meV_per_atom": 8, "magnetic_order": "none"}, "notes_on_the_results": {"notes": ["Charges from 0 to −2 were calculated, in a supercell of 48 atoms whose images lie 11.1 Å apart. There, at one mean-value k-point, away from Γ, VASP relaxed nine defect structures with PBEsol, and then, with r²SCAN+rVV10, the best at each charge that the defect held. A relaxation stops, often at its first step in the second functional, once it is predicted to gain under 4 meV more in the first or 8 meV in the second, and that gain is counted. One that runs out of steps may have up to 50 meV left. The size correction (after Kumagai and Oba) uses a static permittivity of 13.6 to 14.1 by axis. Of two sites it is on the one that is lowest at a charge of −2, by 0.15 eV in PBEsol. Its other charges were started only there, and on another site its levels may differ.", "VASP then ran HSE06 on four of the defect's structures and on the perfect cell, with the atoms held. Those are the states that were stable in r²SCAN or might become so, and the hybrid hasn't tested any other charge. The valence-band top is the perfect cell's highest level, moved by HSE06's own step from its k-point to the true top, and the gap of 1.0 eV is HSE06's by our DFT code. These values leave out spin–orbit coupling, which narrows the ground state's gap by 0.08 eV. The step from the perfect cell's highest filled level to the valence-band top is 0.20 eV, by two HSE06 runs in our DFT code on r²SCAN+rVV10's structures: the perfect supercell at its one k-point, and the crystal's own cell on a k-mesh. Having only one k-point shifts that level, usually downwards through the exact exchange, and counting the step from it cancels that error.", "A carrier is widely spread in the hybrid. In so small a cell its exchange with itself and the size correction then make its level too deep, so that isn't settled. In our tests such acceptors came out 0.15 to 0.35 eV deeper than measured.", "As the Fermi level rises through the gap, the defect's charge goes from 0 to −1, then −2. (0/−1) isn't settled, and came out 0.01 eV above the valence-band top and 0.96 eV below the conduction-band bottom. (−1/−2) isn't settled, and came out 0.39 eV above the valence-band top and 0.58 eV below the conduction-band bottom. No positive state was found to be stable in the gap.", "Counting from the valence-band top, the study from r²SCAN+rVV10's energies, in the same gap, has (0/−1) not settled; (−1/−2) at 0.32 eV.", "At a charge of −2, it has 4 As at 2.57 Å, where Sn had 4 As at 2.62 Å. At a charge of −1, with one unpaired electron and 50% of the atoms' spin on seven As, it has 4 As at 2.57 to 2.60 Å, where Sn had 4 As at 2.62 Å. At a charge of 0, it has 4 As at 2.49 to 2.61 Å, where Sn had 4 As at 2.62 Å, and lies 0.6 Å off the site, and 2 As atoms have moved 0.9 Å off their sites.", "At a charge of −1 a carrier has a wide orbital, which in so small a cell gains up to 0.10 eV too much by exchange with itself, so it may be bound that much less.", "No run was made at a positive charge, since the search stops where PBEsol shows no level of the defect's own for more holes, so such a state isn't ruled out.", "These further numbers aren't settled. Another state at a charge of 0 isn't counted, since a carrier has a wide orbital, which in so small a cell gains too much by exchange with itself. If it is counted, then by HSE06's own states, at 0, −1 and −2, (0/−1) lies 0.14 eV above the valence-band top. The energy of so spread a hole depends on the cell. At its one k-point, the perfect crystal's highest filled level lies 0.20 eV below the valence-band top, and the hole gains up to 0.10 eV by exchange with itself.", "The remaining notes are on the crystal's structure and ground state.", "At its size, the gap in r²SCAN+rVV10 is typically 20 to 40% too narrow, by our tests, and can be under half the real one."]}, "run_times": {"this_property": ["Our DFT code, r²SCAN single point, 2 runs (8 atoms): 8 s (4×4×4 k-mesh) and 13 s (200 k-points) on 4 vCPUs.", "Our DFT code, r²SCAN single point with band energies, 3 runs (8 atoms): from 9 s (5×5×5 k-mesh, bands at 4 k-points) to 29 s (128 k-points, bands at 97 k-points) on 4 vCPUs (AMD EPYC), summing to 49 s.", "Our DFT code, HSE06 single point with band energies (8 atoms, 75 k-points, bands at 1 k-point): 51 s on 16 vCPUs (AMD EPYC).", "Our DFT code, r²SCAN DFPT Γ-point phonons, permittivity and Born charges with their ground state (8 atoms, 200 k-points, further k-points of its own for the field's response): 2.3 min on 16 vCPUs (AMD EPYC).", "pydefect, finite-size charge corrections, 10 runs: 2 to 3 s each on 4 vCPUs, summing to 24 s.", "Our DFT code, HSE06 single point of the perfect supercell for the step to the valence-band top (48 atoms, 1 k-point): 19 s on 16 vCPUs (Intel Xeon).", "Our DFT code, HSE06 single point with band edges for the step to the valence-band top (8 atoms, 125 k-points): 22 s on 16 vCPUs (Intel Xeon).", "Its runs, timed or not, include those on the perfect crystal, and the semilocal search for the defect's structures."]}}